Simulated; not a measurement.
{"material": "amorphous SiO₂/largely crystalline HfO₂ with an oxide layer of 50% Ba and 50% P", "family": "dipole layers between amorphous silica and largely crystalline hafnia", "design": {"dopant": "P", "codopant": "Ba", "share": 50}, "added_cations_1e14_per_cm2": {"Ba": 3.63, "P": 3.63}, "method": "Learned potentials made this structure. NEP89 quenched the two films, and PET-MAD relaxed them, and then, with every mass set to 25 u, melted the middle of the stack at 5000 K, held it at 3200 K for 4.5 ps, cooled it to 1400 K in 9 ps and then to 100 K, and relaxed it. r²SCAN at 500 eV (PAW, Γ point, dipole correction) then relaxed it for up to 12 steps, towards 0.12 eV/Å. Atoms tagged 0 stayed where the potentials put them, and those tagged 2 moved as one body. The undoped stacks' and crystalline oxides' values were calculated beforehand in the DFT code, with the same PAW files. A threshold shift is the vacuum step of a blank, which is the same stack with a layer of HfO₂, less this stack's. In trials with P alone, no chain of bonds joined the silica to the hafnia in 3 of 16 cells. The shift of such a cell is that of two separate faces with the oxide between them, and not of a bonded gate stack.", "check_against_measurements": "This method missed its check: for six elements, differences between mean shifts were 0.32 V off, where 0.25 was allowed and predicting no change gives 0.44. That supports a large change's direction, and not its size. The other quantities are unchecked. No measured shift was compared for Ba. No measured shift was compared for P.", "limits": "There is no silicon channel, gate metal or fixed charge, and the layer was put at the interface by hand. The potentials have no explicit long-range electrostatics. PET-MAD's energies favour large dipoles more than r²SCAN's do, so it probably exaggerates differences between layers. The slab's free faces can set its gap. The melt's height is fixed by an assumed volume for each oxide, which the added thickness mostly repeats.", "note": "This is one small glass. Its step scatters from glass to glass by 0.6 to 1.2 V, depending on the layer, so only the mean of many is a prediction. A state's shares are as the DFT code divides it among the atoms, and another division would give other shares.", "zero_of_the_shifts": "The blank only adds HfO₂ to HfO₂, which should shift nothing, yet its vacuum step lies 0.26 ± 0.05 V from that of the stack with no layer, for an unknown cause. So the zero of these shifts is unsure by about that much, and those from the blank were mostly more negative than the measured ones.", "threshold_shift_of_all_cells_V": {"mean": -0.84, "standard_error": 0.082, "cells": 128, "mean_from_the_stack_with_no_layer": -0.575}, "r2SCAN": {"vacuum_step_hafnia_less_silica_eV": -0.657, "slab_gap_eV": 4.144, "highest_filled_state_shares": {"O": 0.94, "Si": 0.04, "Hf": 0.0, "P": 0.0, "Ba": 0.01}, "lowest_empty_state_shares": {"O": 0.37, "Si": 0.07, "Hf": 0.55, "P": 0.0, "Ba": 0.01}, "threshold_shift_V": -0.311, "largest_force_left_eV_per_angstrom": 0.437, "dopants": {"Ba": {"effective_coordination_number": 5.0, "oxygen_bond_angstrom": 2.683, "share_of_its_oxygens_on_Si": 0.29, "share_of_its_oxygens_on_Hf": 0.43}, "P": {"effective_coordination_number": 3.94, "oxygen_bond_angstrom": 1.54, "share_of_its_oxygens_on_Si": 0.12, "share_of_its_oxygens_on_Hf": 0.56}}, "Si_O_Si_bridges": 44, "oxygens_on_one_Si": 8, "O_O_bonds": 0}, "structure_from_the_learned_potentials": {"cell_angstrom": [10.5, 10.5, 30.0], "elements": "O O O Si O O Si O O Si Si Si O O Si Si O Si O Si O Si Si Si O O Si O Si O O O Si Si O O Si O O Si O O Si O O O O O O O O O O Si O Si Si O O Si O O O O O O O O Si O O O O Hf Hf O O O O O O O O Hf Hf O O Hf O O O Hf O O O O Hf Hf O O O O Hf O Hf O O O Hf O Hf Hf O O O O O Hf Hf Hf O O O Hf Hf O O Hf O Hf O O O Hf O Hf O O O O Hf O Hf O O P O O Ba P Ba O O O O O O O Ba O O P Ba P O O", "tags": "0110111100111100010000100000110111010111101111010000110011100111100010102121122122212112121111111122221112222122121112211221221112222211211222111111111111111111111111", "positions_angstrom": [[9.99, 1.163, 5.291], [7.066, 1.152, 10.79], [5.241, 7.965, 13.087], [6.334, 0.602, 7.081], [10.37, 8.302, 9.216], [8.146, 6.941, 12.865], [0.373, 4.158, 11.198], [0.928, 9.88, 11.029], [8.33, 4.993, 7.784], [7.31, 4.896, 9.048], [0.056, 1.839, 9.175], [4.492, 8.731, 9.85], [8.545, 9.386, 10.679], [10.368, 3.114, 10.105], [10.016, 8.405, 7.672], [2.273, 7.023, 6.901], [2.165, 5.665, 6.003], [9.707, 6.505, 12.574], [5.89, 4.426, 8.368], [10.462, 2.546, 6.081], [2.137, 4.033, 8.073], [7.879, 7.685, 5.858], [4.451, 4.336, 11.443], [8.198, 4.75, 6.167], [9.816, 9.944, 7.171], [5.176, 10.099, 6.529], [4.969, 8.501, 6.751], [7.59, 0.715, 6.063], [7.129, 2.752, 11.044], [7.105, 6.14, 10.05], [8.616, 7.689, 7.296], [5.641, 3.32, 11.168], [1.644, 6.465, 14.519], [10.164, 8.918, 10.68], [2.608, 6.528, 8.426], [7.818, 3.578, 9.853], [9.007, 10.452, 5.846], [2.318, 5.242, 15.183], [3.798, 4.68, 10.01], [7.902, 0.177, 9.814], [2.702, 1.273, 11.65], [3.49, 7.952, 6.307], [3.946, 7.224, 12.427], [9.695, 5.132, 11.729], [9.317, 0.863, 9.473], [1.008, 3.271, 12.379], [8.546, 9.016, 5.094], [3.475, 3.691, 12.506], [6.987, 0.029, 8.446], [0.841, 7.789, 6.951], [8.214, 6.169, 5.324], [1.482, 3.083, 5.72], [3.636, 7.749, 10.902], [2.398, 2.469, 12.76], [6.249, 7.796, 6.013], [5.566, 3.624, 6.969], [2.467, 5.124, 9.235], [10.3, 7.749, 11.752], [1.51, 1.157, 9.316], [2.477, 4.132, 6.488], [10.492, 2.224, 7.663], [7.962, 2.991, 12.403], [5.931, 8.852, 10.61], [3.472, 10.008, 9.818], [4.88, 5.859, 12.004], [5.664, 2.043, 7.281], [4.088, 3.887, 6.34], [4.992, 8.235, 8.34], [2.188, 0.29, 10.488], [6.736, 4.058, 5.92], [1.353, 5.191, 10.399], [9.41, 3.754, 5.737], [3.568, 0.468, 22.892], [8.764, 0.303, 20.632], [2.155, 5.725, 23.377], [4.028, 0.475, 16.653], [7.606, 7.701, 19.038], [8.776, 2.226, 24.856], [8.778, 9.222, 24.857], [2.621, 2.094, 20.975], [1.04, 0.475, 23.091], [6.291, 3.976, 23.092], [0.718, 9.226, 24.903], [6.628, 7.263, 11.595], [10.072, 0.474, 24.484], [2.439, 4.025, 19.165], [2.35, 5.585, 21.262], [2.156, 9.225, 23.377], [2.414, 0.214, 18.634], [8.777, 5.726, 24.859], [4.616, 5.988, 20.06], [8.614, 4.102, 20.69], [9.958, 8.87, 20.572], [8.52, 3.862, 14.662], [5.037, 3.653, 18.844], [7.567, 9.29, 21.327], [3.478, 7.474, 20.847], [1.251, 2.249, 19.204], [8.819, 7.469, 22.899], [3.526, 9.223, 24.85], [8.82, 0.47, 22.9], [0.717, 2.226, 24.904], [1.115, 9.334, 19.625], [7.484, 5.711, 21.311], [1.06, 5.53, 19.561], [6.292, 0.477, 23.091], [3.566, 3.972, 22.893], [1.038, 3.975, 23.089], [4.819, 7.475, 24.478], [10.41, 3.634, 19.837], [7.408, 9.226, 23.384], [2.154, 2.226, 23.376], [8.259, 0.089, 18.739], [5.965, 2.225, 24.905], [6.483, 3.556, 16.788], [8.058, 2.186, 21.134], [0.192, 0.711, 20.023], [4.819, 0.474, 24.477], [10.072, 3.974, 24.483], [4.208, 0.866, 20.942], [5.139, 2.483, 21.168], [1.041, 7.474, 23.09], [6.293, 7.476, 23.093], [3.944, 4.098, 20.576], [4.819, 3.975, 24.478], [5.966, 5.725, 24.906], [6.391, 8.435, 16.924], [8.225, 9.128, 17.349], [8.139, 10.296, 15.873], [7.406, 2.226, 23.383], [3.524, 2.223, 24.847], [3.526, 5.726, 24.848], [0.719, 5.724, 24.903], [10.072, 7.474, 24.483], [9.862, 5.975, 20.482], [8.483, 7.474, 20.802], [3.568, 7.471, 22.892], [5.035, 8.532, 20.335], [2.44, 9.34, 21.205], [8.817, 3.973, 22.9], [7.407, 5.726, 23.385], [5.966, 9.227, 24.905], [5.643, 7.592, 18.638], [1.907, 7.427, 19.513], [0.887, 2.332, 17.377], [6.235, 4.241, 18.104], [2.643, 7.147, 13.358], [4.791, 0.45, 19.05], [7.187, 6.05, 15.372], [3.833, 10.33, 17.994], [5.735, 10.296, 14.786], [9.254, 7.459, 16.354], [1.241, 7.618, 15.731], [2.512, 1.892, 14.202], [3.938, 8.798, 17.967], [0.469, 6.175, 17.671], [5.936, 5.745, 17.764], [6.822, 1.989, 14.377], [3.231, 3.164, 16.152], [6.287, 4.39, 13.696], [0.154, 6.304, 13.859], [0.2, 7.453, 16.872], [8.878, 2.144, 16.552], [7.347, 3.312, 13.843], [7.533, 4.161, 18.972], [0.195, 8.738, 17.764]]}, "structure_after_r2SCAN": {"cell_angstrom": [10.5, 10.5, 30.0], "elements": "O O O Si O O Si O O Si Si Si O O Si Si O Si O Si O Si Si Si O O Si O Si O O O Si Si O O Si O O Si O O Si O O O O O O O O O O Si O Si Si O O Si O O O O O O O O Si O O O O Hf Hf O O O O O O O O Hf Hf O O Hf O O O Hf O O O O Hf Hf O O O O Hf O Hf O O O Hf O Hf Hf O O O O O Hf Hf Hf O O O Hf Hf O O Hf O Hf O O O Hf O Hf O O O O Hf O Hf O O P O O Ba P Ba O O O O O O O Ba O O P Ba P O O", "tags": "0110111100111100010000100000110111010111101111010000110011100111100010102121122122212112121111111122221112222122121112211221221112222211211222111111111111111111111111", "positions_angstrom": [[9.99, 1.163, 5.291], [7.166, 1.132, 10.852], [5.693, 7.828, 12.892], [6.334, 0.602, 7.081], [10.363, 8.331, 9.208], [8.416, 7.015, 12.896], [0.322, 4.074, 11.149], [0.892, 9.884, 11.098], [8.33, 4.993, 7.784], [7.31, 4.896, 9.048], [0.006, 1.727, 9.165], [4.612, 8.752, 9.856], [8.531, 9.217, 10.78], [10.256, 2.984, 10.122], [10.016, 8.405, 7.672], [2.273, 7.023, 6.901], [2.165, 5.665, 6.003], [9.941, 6.473, 12.6], [5.89, 4.426, 8.368], [10.462, 2.546, 6.081], [2.137, 4.033, 8.073], [7.879, 7.685, 5.858], [4.399, 4.185, 11.501], [8.198, 4.75, 6.167], [9.816, 9.944, 7.171], [5.176, 10.099, 6.529], [4.969, 8.501, 6.751], [7.59, 0.715, 6.063], [7.094, 2.733, 11.087], [7.207, 6.214, 10.006], [8.616, 7.689, 7.296], [5.566, 3.163, 11.151], [2.022, 6.341, 14.439], [10.225, 8.858, 10.698], [2.608, 6.528, 8.426], [7.762, 3.597, 9.901], [9.007, 10.452, 5.846], [2.531, 4.993, 14.986], [3.702, 4.624, 10.111], [7.836, 0.07, 9.856], [2.676, 1.179, 11.726], [3.49, 7.952, 6.307], [4.341, 7.038, 12.392], [9.745, 5.077, 11.816], [9.333, 0.646, 9.485], [1.01, 3.206, 12.302], [8.546, 9.016, 5.094], [3.504, 3.476, 12.615], [6.987, 0.029, 8.446], [0.841, 7.789, 6.951], [8.214, 6.169, 5.324], [1.482, 3.083, 5.72], [4.043, 7.585, 10.871], [2.309, 2.374, 12.81], [6.249, 7.796, 6.013], [5.566, 3.624, 6.969], [2.444, 5.115, 9.242], [10.511, 7.613, 11.632], [1.492, 1.095, 9.343], [2.477, 4.132, 6.488], [10.492, 2.224, 7.663], [7.868, 3.075, 12.436], [6.092, 9.109, 10.481], [3.439, 9.898, 9.905], [4.987, 5.561, 12.153], [5.664, 2.043, 7.281], [4.088, 3.887, 6.34], [4.992, 8.235, 8.34], [2.176, 0.241, 10.533], [6.736, 4.058, 5.92], [1.238, 5.127, 10.306], [9.41, 3.754, 5.737], [4.72, 0.387, 23.053], [9.877, 0.228, 20.769], [3.308, 5.644, 23.538], [5.036, 0.468, 16.794], [8.651, 7.596, 19.24], [9.929, 2.145, 25.017], [9.93, 9.141, 25.019], [3.62, 2.045, 21.141], [2.193, 0.394, 23.252], [7.444, 3.895, 23.253], [1.871, 9.145, 25.064], [7.091, 7.576, 11.438], [11.224, 0.393, 24.645], [3.56, 3.924, 19.267], [3.467, 5.479, 21.409], [3.309, 9.144, 23.538], [3.641, 0.21, 18.948], [9.93, 5.645, 25.02], [5.715, 5.886, 20.196], [9.772, 4.029, 20.872], [11.105, 8.783, 20.729], [9.005, 3.68, 14.48], [6.187, 3.507, 18.964], [8.709, 9.202, 21.489], [4.57, 7.356, 21.011], [2.339, 2.182, 19.28], [9.972, 7.388, 23.06], [4.679, 9.141, 25.011], [9.972, 0.389, 23.062], [1.87, 2.145, 25.066], [2.214, 9.24, 19.754], [8.636, 5.646, 21.498], [2.193, 5.428, 19.728], [7.445, 0.396, 23.252], [4.719, 3.891, 23.055], [2.191, 3.894, 23.25], [5.972, 7.394, 24.64], [11.528, 3.575, 19.929], [8.56, 9.145, 23.545], [3.307, 2.145, 23.537], [9.348, -0.064, 18.912], [7.118, 2.144, 25.066], [7.877, 3.441, 17.029], [9.204, 2.109, 21.302], [1.294, 0.621, 20.093], [5.972, 0.393, 24.638], [11.224, 3.893, 24.644], [5.106, 0.682, 20.988], [6.124, 2.262, 21.26], [2.194, 7.393, 23.252], [7.445, 7.395, 23.254], [5.056, 3.932, 20.686], [5.972, 3.893, 24.639], [7.119, 5.643, 25.067], [7.461, 8.278, 17.077], [9.294, 8.987, 17.536], [9.249, 10.052, 15.975], [8.559, 2.145, 23.544], [4.677, 2.142, 25.008], [4.679, 5.645, 25.009], [1.872, 5.643, 25.064], [11.224, 7.393, 24.644], [11.008, 5.904, 20.644], [9.612, 7.391, 20.974], [4.721, 7.389, 23.053], [6.083, 8.445, 20.456], [3.549, 9.276, 21.351], [9.969, 3.892, 23.062], [8.559, 5.644, 23.546], [7.119, 9.146, 25.066], [6.72, 7.446, 18.812], [3.024, 7.346, 19.667], [2.021, 2.211, 17.43], [7.415, 4.108, 18.29], [3.033, 7.073, 13.328], [6.028, 0.336, 19.138], [8.106, 5.796, 15.539], [4.99, 10.294, 18.138], [6.784, 9.876, 15.108], [10.174, 7.163, 16.725], [1.947, 7.456, 15.706], [2.17, 1.864, 14.291], [5.027, 8.762, 18.038], [1.658, 6.045, 17.807], [7.039, 5.598, 17.902], [7.557, 1.603, 14.413], [3.97, 3.062, 15.778], [6.488, 3.921, 14.385], [0.472, 6.356, 13.84], [1.169, 7.268, 17.045], [10.328, 1.916, 15.949], [7.684, 3.059, 14.019], [8.609, 4.158, 19.275], [1.259, 8.593, 17.876]]}, "run_times": ["melt and quench of 2 cells with the learned potential PET-MAD, 64 runs (166 atoms): 2,567 to 7,205 s each on 4 vCPUs (AMD EPYC, Intel Xeon).", "r²SCAN relaxation, 128 runs (166 atoms): 124 to 1,775 s each on 16 vCPUs (AMD EPYC, Intel Xeon).", "HSE06 single point, 4 runs (166 atoms): 391 to 830 s each on 16 vCPUs (AMD EPYC)."]}